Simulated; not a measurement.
{"property": "capture of carriers at a defect's level", "host": "Hf₀.₅Zr₀.₅O₂ in hafnia's polar orthorhombic form, with Hf and Zr in alternate (001) planes", "formula": "HfZrO4", "space_group": "Pc", "defect": "W on a site of Hf next to an interstitial O", "symbol": "W_Hf–O_i", "level": "(0/-1)", "series": ["Capture at the levels of W_Hf–O_i in Hf₀.₅Zr₀.₅O₂ in hafnia's polar orthorhombic form, with Hf and Zr in alternate (001) planes", "Capture at the (0/-1) level of W_Hf in Hf₀.₅Zr₀.₅O₂ in hafnia's polar orthorhombic form, with Hf and Zr in alternate (001) planes, alone and with a neighbouring defect", "Capture at the (0/-1) level of O_i in Hf₀.₅Zr₀.₅O₂ in hafnia's polar orthorhombic form, with Hf and Zr in alternate (001) planes, alone and with a neighbouring defect"], "method": "Every value is calculated by DFT, and not measured, in our plane-wave PAW DFT code. Each is under its method's name: the screened hybrid HSE06; DD-r²SCAN, which is r²SCAN with a share of 1/ε∞ = 0.205 of unscreened exact exchange; the middle-range hybrid HISS; or plain r²SCAN, whose gap is too narrow. The cell has 144 sites, on r²SCAN's lattice, with one mean-value k-point and smooth cutoffs centred on 510 eV (HSE06 and HISS) and 540 eV (DD-r²SCAN and r²SCAN). Each charge's start came from a search of many sites, shapes and spins in r²SCAN and HSE06, on an earlier build. HSE06 relaxed those starts. To find two states that a downhill path joins, one charge's structure is then given the other charge and relaxed. Each method relaxed both states at those spins, and followed each along the line through the minima, with closed shells kept unpolarised. Lower electronic states were searched for at both minima's structures, and not at the other points. The points take a looser SCF tolerance than the default, which moved a test's energy by under 0.2 meV. Where the carrier leaves its orbital on the defect, the difference of the two curves is extended as a straight line. Levels have Kumagai and Oba's correction (Phys. Rev. B 89, 195205), and count from that method's own band edges. The ions beyond the cell are added, as a second vibration that a point charge displaces, to the relaxation energies, Huang–Rhys factors, light, barriers and cross-sections. Cross-sections follow Alkauskas, Yan and Van de Walle (Phys. Rev. B 90, 075202), on each method's anharmonic curves. All take HSE06's electron–phonon coupling with the bands within 26 meV of the edge, uncorrected for the cell's charge, and a point charge's Sommerfeld factor at HSE06's harmonic mean mass. That analysis is by our own code. There is no spin–orbit coupling, dispersion term, vibrational entropy or narrowing of the gap by vibrations.", "lab_check": {"result": "This kind missed most of the marks that were set before it was compared with measurements. Only its levels passed. The figures are HSE06's, mostly for Si, Ge and GaN, and no gate oxide or silicon nitride was checked.", "levels": "Passed in HSE06 and DD-r²SCAN, and missed in the other two. 55 of 57 were found, and missed by 0.13 eV on average (10% of the gap), and by up to 0.67. DD-r²SCAN's missed by 0.13, HISS's by 0.18 and r²SCAN's by 0.28. Differences within a host missed by 0.14 eV, which is 90% of their mean size, though those over 0.2 eV had the right sign in 93% of pairs. The only three in oxides (Ga₂O₃ and ZnO) were all about 0.4 eV too shallow (34 to 71% of their depth). HSE06's gaps of GaN and AlN are 8% too narrow, and the other hybrids' 5 to 16% too wide. Oxides' gaps may be further off.", "relaxation_energies": "Missed. 20 were too large by 0.17 eV on average (53% of the measured mean), as an offset and not a factor, and the other hybrids' were larger still. In GaN about 0.07 eV of that comes from how the measured ones are defined. Changes within a host were good to 28%, and those over 0.1 eV had the right sign in 96% of pairs. Ten phonon energies were 37% too low, largely as they leave out the ions beyond the cell.", "light": "Missed. All 16 energies were too low, by 0.45 eV on average (17%; DD-r²SCAN's missed by 12% and HISS's by 11%) and by up to 1.3 in ZnO, though changes over 0.2 eV within a host all had the right sign. Ten widths in GaN were within 11% on average, but their order was unreliable.", "cross_sections": "Missed badly. 30 of 44 got a value. The 16 that release under three times their relaxation energy were off by a median factor of 10, and by up to 10⁵. The other 14 were off by a median factor of about 6,000, and by up to 10¹⁰ or more, nearly all too low, as were all 7 at attractive centres.", "barriers": "Missed. The cross-sections' own had a value for only 11, which missed by 0.02 eV on average, or as much as their size. Of the 16 classical barriers on the curves, 8 were under 0.1 eV, and the rest were 0.12 to 2.3 eV. So a high barrier or a small cross-section here doesn't show that the real capture is slow."}, "known_error": "A random sample, of 69 levels of 25 defects, was repeated in HSE06 in a cell about twice as large, at one k-point. In gaps over 2 eV the levels moved by 0.3% of the gap on average, the relaxation energies by 1.5% of their mean and the barriers by 5% of theirs. In narrower gaps those were 1.3%, 7% and 27%, the last mostly in a few cases. Cross-sections typically moved under twofold, but at worst by over 10⁵ (in Ge). By the later, fuller set of those repeats, about one in nine distances between the minima, and one in seven Huang–Rhys factors, moved by 10% or more. Searching 26 crossings in all coordinates changed their barriers by about 20% of their mean, and lowered 5 by over 0.1 eV. In a small cell, VASP's HSE06 repeated 172 sums of the two relaxation energies to 0.3% of their mean in the wider gaps, and to 0.5% in the narrower. In one more it ended in another electronic state, and was 55% higher. A barrier that rests on an extended curve is rough. Searching 61 defects again, with three times the random moves, found a lower state at 7 of their 183 stable charges (4%).", "definitions": "Q is the mass-weighted distance along the straight line from the higher charge's minimum (x = 0) to the lower's (x = 1). A charge's relaxation energy is its energy at the other's structure above its own minimum. Its phonon energy is from the cell's curvature along Q about that minimum, and its Huang–Rhys factor counts the phonons in its relaxation. A barrier on the curves is the least classical energy at which the two states meet, with the carrier at its band's edge. Tunnelling or a crossing off the line can make a real activation energy far lower, and a repulsive centre's field adds to it. Marcus's is (released − λ)²/4λ, for the mean relaxation energy λ, where the two are within twofold. A capture is inverted if it releases more than the final charge's relaxation energy. Light's energies are vertical ones, between the level and that band's edge. They're given where they lie in the gap and both charges keep the carrier on the defect, and don't show that it glows. A width is at half height, for a Gaussian. It takes one vibration along the line for all those in the cell, and so is narrower than they would give wherever soft and stiff ones both take part. A cross-section is for direct capture by many phonons alone, into one final structure, and is the coefficient over √(3kT/m), with the density-of-states mass. It leaves out capture through excited or hydrogen-like states, other vibrations, Auger capture and light, so a real one can be far larger. The carrier is taken to be in its band, though many oxides trap holes by themselves. A host's atom between the sites, with an empty site beside it, has sometimes just swung aside by about 1 Å, with its bonds whole. A small v is a vacancy.", "notes_with_values_in_HSE06_unless_they_name_another_method": ["In this host HSE06 traps a hole with no defect, about 0.35 eV from its band's edge. So a defect binds one only by as much as its level is deeper than that."], "band_gap_eV": {"HSE06": 5.62, "DD-r²SCAN": 6.33, "HISS": 6.49, "r²SCAN": 4.47}, "level_above_valence_band_eV": {"HSE06": 3.45, "DD-r²SCAN": 3.72, "HISS": 3.83, "r²SCAN": 2.81}, "distance_between_the_minima_u½Å": {"HSE06": 2.04, "DD-r²SCAN": 2.02, "HISS": 2.02, "r²SCAN": 1.88}, "longest_move_of_an_atom_Å": {"HSE06": 0.2, "DD-r²SCAN": 0.2, "HISS": 0.2, "r²SCAN": 0.17}, "part_of_each_relaxation_energy_from_ions_beyond_the_cell_eV": 0.29, "states": [{"charge": 0, "net_spin_μB": 0, "structure_in_HSE06": "One O lies between the sites, with 1 W at 1.91 Å, 1 Hf at 2.18 Å, 1 Zr at 2.20 Å and 7 O at 2.27 to 2.74 Å. One W lies 0.32 Å from a 7-fold site of Hf, with 7 O at 1.81 to 2.22 Å. One O lies between the sites, with 1 W at 1.81 Å, 8 O at 2.27 to 2.86 Å and 2 Zr at 2.41 Å. A 3-fold site of O is empty, 1.21 Å from the O, 1.91 Å from the W and 1.23 Å from the O.", "relaxation_energy_eV": {"HSE06": 0.99, "DD-r²SCAN": 1.02, "HISS": 1.07, "r²SCAN": 0.9}, "phonon_energy_meV": {"HSE06": 39, "DD-r²SCAN": 41, "HISS": 42, "r²SCAN": 40}, "Huang_Rhys_factor": {"HSE06": 21.0, "DD-r²SCAN": 21.0, "HISS": 22.0, "r²SCAN": 19.0}}, {"charge": -1, "net_spin_μB": 1, "structure_in_HSE06": "One O lies between the sites, with 1 W at 1.99 Å, 1 Hf at 2.11 Å, 1 Zr at 2.15 Å and 6 O at 2.30 to 2.67 Å. One W lies 0.30 Å from a 7-fold site of Hf, with 7 O at 1.85 to 2.24 Å. One O lies between the sites, with 1 W at 1.85 Å, 2 Zr at 2.30 to 2.38 Å and 7 O at 2.30 to 2.74 Å. A 3-fold site of O is empty, 1.24 Å from the O, 1.92 Å from the W and 1.18 Å from the O.", "relaxation_energy_eV": {"HSE06": 1.02, "DD-r²SCAN": 1.06, "HISS": 1.12, "r²SCAN": 0.91}, "phonon_energy_meV": {"HSE06": 38, "DD-r²SCAN": 39, "HISS": 41, "r²SCAN": 38}, "Huang_Rhys_factor": {"HSE06": 23.0, "DD-r²SCAN": 23.0, "HISS": 24.0, "r²SCAN": 20.0}}], "electron_capture": {"reaction": "W_Hf–O_i(0) + e⁻ → W_Hf–O_i(-1)", "centre": "neutral", "energy_released_eV": {"HSE06": 2.17, "DD-r²SCAN": 2.61, "HISS": 2.67, "r²SCAN": 1.66}, "Marcus's_barrier_eV": {"HSE06": 0.34, "DD-r²SCAN": 0.6, "HISS": 0.56, "r²SCAN": 0.16}, "emitted_light_eV": {"HSE06": 1.15, "DD-r²SCAN": 1.55, "HISS": 1.55, "r²SCAN": 0.75}, "its_width_at_0_K_eV": {"HSE06": 0.54, "DD-r²SCAN": 0.55, "HISS": 0.57, "r²SCAN": 0.51}, "absorbed_light_that_frees_the_carrier_eV": {"HSE06": 3.16, "DD-r²SCAN": 3.63, "HISS": 3.74, "r²SCAN": 2.56}, "direct_multiphonon_cross_section_at_300_K_cm²": {"HSE06": 5.4e-18, "DD-r²SCAN": 3.1e-20, "HISS": 7.8e-20, "r²SCAN": 2.1e-16}, "its_range_among_the_hybrids_in_decades": 2.2, "in_HSE06": {"coupling_eV_per_u½Å": 0.029, "coupling_taken_at": "W_Hf–O_i(-1)", "Sommerfeld_factor_at_300_K": 1.0, "coefficient_at_300_K_cm³_per_s": 4.7e-11, "cross_section_cm²": {"150 K": 2.3e-18, "450 K": 1.6e-17}, "its_activation_energy_near_300_K_eV": 0.06}}, "hole_capture": {"reaction": "W_Hf–O_i(-1) + h⁺ → W_Hf–O_i(0)", "centre": "attractive", "energy_released_eV": {"HSE06": 3.45, "DD-r²SCAN": 3.72, "HISS": 3.83, "r²SCAN": 2.81}, "Marcus's_barrier_eV": {"HSE06": 1.49, "DD-r²SCAN": 1.73, "HISS": 1.7, "r²SCAN": 1.01}, "emitted_light_eV": {"HSE06": 2.46, "DD-r²SCAN": 2.7, "HISS": 2.75, "r²SCAN": 1.91}, "its_width_at_0_K_eV": {"HSE06": 0.52, "DD-r²SCAN": 0.53, "HISS": 0.54, "r²SCAN": 0.5}, "absorbed_light_that_frees_the_carrier_eV": {"HSE06": 4.47, "DD-r²SCAN": 4.78, "HISS": 4.95, "r²SCAN": 3.72}, "doubts_on_the_cross_section": "In HSE06 the capture releases over three times its relaxation energy, where one vibration gives far too little, and other routes usually take over. An attractive centre often captures much faster through its hydrogen-like states.", "direct_multiphonon_cross_section_at_300_K_cm²": {"HSE06": "under 1e-24", "DD-r²SCAN": "under 1e-24", "HISS": "under 1e-24", "r²SCAN": "under 1e-24"}, "in_HSE06": {"coupling_eV_per_u½Å": 0.0026, "coupling_taken_at": "W_Hf–O_i(0)", "Sommerfeld_factor_at_300_K": 9.0}}, "agreement_between_methods": {"the_level_lies": {"in the gap's upper half": "HSE06, DD-r²SCAN, HISS and r²SCAN"}, "the_lower_barrier_on_the_curves_is": {"the electron's": "HSE06, DD-r²SCAN, HISS and r²SCAN"}, "the_electron's_capture_is": {"inverted": "HSE06, DD-r²SCAN, HISS and r²SCAN"}, "the_hole's_capture_is": {"inverted": "HSE06, DD-r²SCAN, HISS and r²SCAN"}, "range_of_λ_among_the_hybrids_as_percent_of_its_mean": 9}, "atoms_in_HSE06": {"orbital_that_takes_the_carrier": "By Löwdin's projections at x = 0.5 and one k-point, which can make like atoms differ, it has 67% on W1 (mostly d) and 6% on O2 (mostly p), and 1% on the half of the atoms that is furthest from the defect.", "bonds_and_near_distances_that_change_most_Å_from_0_to_-1": ["Zr5–O4 2.640 → 2.378", "O4–W1 1.932 → 2.100", "Zr2–O1 2.410 → 2.300", "O2–W1 1.907 → 1.995", "Hf2–O2 3.075 → 2.996", "Zr4–O4 2.286 → 2.215"], "columns": "atom | place at x = 0, in Å from the defect's middle | move to x = 1, in Å | moments at x = 0 and 1, in μB | Bader charges likewise", "nearest_atoms": ["O1 | -0.25 -0.50 -1.00 | -0.01 0.08 -0.03 | 0.00 -0.01 | -1.15 -1.21", "O2 | -0.07 0.86 0.81 | -0.01 0.07 0.01 | 0.00 0.05 | -1.21 -1.27", "W1 | 0.65 -0.89 0.52 | 0.01 -0.01 -0.03 | 0.00 0.77 | 3.19 2.85", "O3 | 2.29 -0.16 -0.17 | 0.03 0.02 -0.06 | 0.00 0.03 | -1.30 -1.31", "O4 | -0.66 -2.04 1.37 | -0.14 0.01 0.14 | 0.00 0.03 | -1.30 -1.36", "O5 | 1.11 -0.27 2.40 | -0.03 -0.02 0.04 | 0.00 0.02 | -1.28 -1.30", "Hf1 | -2.11 1.56 0.52 | 0.03 -0.01 0.02 | 0.00 0.01 | 2.77 2.76", "Zr1 | 0.17 1.54 2.89 | 0.00 -0.02 -0.01 | 0.00 0.01 | 2.74 2.73", "O6 | 1.50 -2.42 -0.82 | 0.04 -0.02 -0.05 | 0.00 0.01 | -1.35 -1.36", "O7 | 1.84 -2.41 1.61 | -0.05 0.00 -0.03 | 0.00 0.00 | -1.34 -1.35", "Zr2 | 0.26 1.50 -2.25 | -0.01 -0.03 0.02 | 0.00 0.00 | 2.74 2.74", "O8 | -1.01 2.70 -0.88 | -0.01 0.02 0.00 | 0.00 0.00 | -1.40 -1.40", "O9 | -1.74 0.68 2.49 | -0.02 0.01 0.04 | 0.00 0.00 | -1.34 -1.35", "Zr3 | -2.31 -1.13 -2.08 | 0.02 0.01 0.01 | 0.00 0.00 | 2.75 2.75", "Hf2 | 0.56 3.84 0.38 | -0.01 -0.01 0.00 | 0.00 0.00 | 2.78 2.78", "Zr4 | 0.27 -3.48 2.87 | -0.04 0.03 -0.01 | 0.00 0.01 | 2.75 2.74", "Zr5 | -2.50 -1.09 3.01 | 0.05 -0.04 -0.05 | 0.00 0.01 | 2.72 2.72"]}, "curves_in_HSE06": {"columns": "x | Q in u½Å | the cell's energy in eV above its own minimum, of W_Hf–O_i(0) | of W_Hf–O_i(-1). Brackets mark a point that the curve leaves out, as one charge's electrons are changing their state there or before it, and a dash one that wasn't obtained.", "points": ["-1.67 | -3.41 | 2.621 | –", "-1.26 | -2.57 | 1.420 | (3.521)", "-0.85 | -1.74 | 0.619 | 2.518", "-0.43 | -0.88 | 0.153 | 1.520", "0.00 | 0.00 | 0.000 | 0.735", "0.25 | 0.51 | 0.047 | 0.411", "0.50 | 1.02 | 0.183 | 0.182", "0.75 | 1.53 | 0.404 | 0.045", "1.00 | 2.04 | 0.704 | 0.000", "1.44 | 2.93 | 1.418 | 0.140", "1.91 | 3.89 | 2.446 | 0.607", "2.37 | 4.83 | 3.757 | 1.420", "2.82 | 5.75 | 5.414 | 2.638"]}, "host_crystal": {"primitive_cell_Å": ["0.0000 5.0511 0.0000", "-0.0077 0.0000 5.0781", "5.2654 0.0000 -0.0080"], "supercell_matrix": [[-2, 1, -1], [1, -2, -1], [-1, -2, 1]], "nearest_image_Å": 12.5, "means_over_directions_in_r²SCAN": {"optical_permittivity": 4.88, "static_permittivity": 23.6, "mean_longitudinal_optical_phonon_meV": 83}, "masses_of_one_band_and_valley_in_HSE06": {"electron": {"density_of_states": 1.8, "harmonic_mean": 1.8}, "hole": {"density_of_states": 2.5, "harmonic_mean": 1.7}}}, "run_times": ["HSE06 relaxation and search for lower electronic states in our DFT code, 3 runs (145 atoms): 27 to 48 s each on one H100.", "HSE06 in our DFT code: both charges' relaxations, the points of both curves, and the searches for lower electronic states (145 atoms): 275 s on one H100.", "HSE06 relaxation of the perfect supercell, and band edges in the primitive cell, in our DFT code (144 atoms): 24 s on one H200.", "HSE06 electron–phonon couplings with the band edges in our DFT code (145 atoms): 151 s on one H100.", "DD-r²SCAN in our DFT code: both charges' relaxations, the points of both curves, and the searches for lower electronic states (145 atoms): 288 s on one H100.", "DD-r²SCAN relaxation of the perfect supercell, and band edges in the primitive cell, in our DFT code (144 atoms): 24 s on one H200.", "HISS in our DFT code: both charges' relaxations, the points of both curves, and the searches for lower electronic states (145 atoms): 295 s on one H100.", "HISS relaxation of the perfect supercell, and band edges in the primitive cell, in our DFT code (144 atoms): 34 s on one H200.", "r²SCAN in our DFT code: both charges' relaxations, the points of both curves, and the searches for lower electronic states (145 atoms): 1,248 s on 32 vCPUs (Intel Xeon Platinum 8488C).", "r²SCAN relaxation of the perfect supercell, and band edges in the primitive cell, in our DFT code (144 atoms): 17 s on 32 vCPUs (AMD EPYC)."]}